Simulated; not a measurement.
{"formula": "KO2", "space_group": "I4/mmm", "property": "relaxed structure and ground state", "method": {"name": "PBE", "program": "dft", "in_general": "The crystal is relaxed with density functional theory in a plane-wave PAW code, using PBE, a GGA functional, with spin. DFT starts from a learned potential's guess (PET-MAD or PET-OMat) where that lies near the starting structure, and from the starting structure too where the guess goes far. A few collinear magnetic orders are tried wherever a moment survives, and the relaxation keeps the starting symmetry unless such an order lowers it. All this is at 0 K, for perfectly ordered crystals, without zero-point energy, spin–orbit coupling, a Hubbard U or long-range dispersion forces.", "caveats": ["The ground state's runs didn't search the filling of the open d or f shell, so a state of lower energy, perhaps with a gap, may have been missed."]}, "values": {"volume_Å3_per_atom": 17.73, "density_g_per_cm3": 2.22, "formation_energy_eV_per_atom": -0.864, "band_gap_eV": 0.0, "magnetic_order": "ferromagnetic", "net_spin_moment_μB_per_formula_unit": 1.0, "largest_atomic_spin_moment_μB": 0.32}, "structure": {"cell": {"a": 3.964, "c": 6.77}, "sites": [["K", "2a", 0, 0, 0], ["O", "4e", 0, 0, 0.4007]], "relaxed_in": "PBE", "starting_structure": "a measured one from the Crystallography Open Database", "before_relaxation": {"space_group": "I4/mmm", "cell": {"a": 4.033, "c": 6.699}, "sites": [["K", "2a", 0, 0, 0], ["O", "4e", 0, 0, 0.4045]]}}, "measured": ["Measured at an unlisted temperature: a = 4.033 Å and c = 6.699 Å (Abrahams and Kalnajs, Acta Crystallographica 8, 503, 1955; COD 2310803). The relaxed volume is 2.4% smaller. In the measured cell, the relaxed fractional coordinates put every atom within 0.03 Å of its measured place."], "notes_on_the_results": {"notes": ["Relaxed KO₂: space group I4/mmm, 3 atoms in the primitive cell, 17.73 Å³ per atom, 2.22 g/cm³", "Neighbours: K has 10 O (2 at 2.71 and 8 at 2.88 Å). O has 1 O at 1.35 Å and 5 K (1 at 2.71 and 4 at 2.88 Å). The shortest K–K distance is 3.96 Å.", "Formation energy: −0.864 eV per atom, from bcc K (space group Im-3m) and O₂ molecules.", "Magnetism: ferromagnetic, with a net moment of 1.00 μB per formula unit (μ₀M = 0.219 T). The moments within atomic spheres, whose radii are about 0.4 of each atom's shortest bond and so grow with it, are O 0.32 μB.", "This is the lowest state found from six collinear starts. On the structure relaxed from parallel spins, rougher runs with fewer k-points give the states these energies in meV per O, by the share of O–O pairs that are opposed: parallel, 0; 1/4 at 3.47 Å and half at 3.96 Å, +12.9; half at 3.47 Å and half at 3.96 Å, +18.9; half at 3.47 Å and all at 3.96 Å, +35. With each relaxed and with the full k-points, the best other state of short period lies 15.0 meV per O higher. An order that turns over less often, as with two layers up and two down, or unevenly, as with one spin in four, lies closer to parallel spins, at +11.6 meV per O with the full k-points, but isn't counted as the best other state. The list leaves out further states, from +43 up.", "Band gap (PBE): none, so it is a metal. The density of states at the Fermi level, averaged over about 0.1 eV, is 0.86 per eV per atom. Its spin polarisation is 100%, in favour of the minority spin. It is a half-metal: the majority spin has a gap of 4.66 eV, with the Fermi level 0.69 eV above the gap's lower edge. But its O₂ or O₃ groups have unpaired electrons, which PBE spreads into a band. The superoxides of K, Rb and Cs are really insulators (Kováčik et al., 2012, arXiv:1206.1423), and this crystal may well be one too."]}, "run_times": {"this_calculation": ["PBE single point, 9 runs: from 2 s (3 atoms, 300 k-points, light settings) to 17 s (12 atoms, 128 k-points, spin-polarised, light settings) on 4 vCPUs, summing to 43 s.", "PBE single point, 2 runs (spin-polarised): 7 s (6 atoms, 2,304 k-points) and 13 s (12 atoms, 1,152 k-points) on 16 vCPUs (AMD EPYC).", "PBE relaxation (3 atoms, 800 k-points, spin-polarised, 6 steps): 5 s on 4 vCPUs (AMD EPYC).", "PBE relaxation, 4 runs (spin-polarised): from 5 s (3 atoms, 4,000 k-points, 5 steps) to 17 s (12 atoms, 1,152 k-points, 4 steps) on 16 vCPUs (AMD EPYC), summing to 49 s.", "PBE single point with band energies, 2 runs (3 atoms, 4,608 k-points, spin-polarised): 16 s (bands at 15 k-points) and 23 s (bands at 336 k-points) on 4 vCPUs (Intel Xeon).", "Together these used 24 vCPU-minutes."]}}